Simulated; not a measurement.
{"formula": "CdBeSe2", "space_group": "I-42d", "property": "orbital make-up of the electronic states", "method": {"name": "r²SCAN, with Löwdin's projections of the states", "program": "our DFT code", "known_error": "In our tests on 61 crystals, our DFT code and VASP agreed within 0.05 eV on a centre and 1 point on a share nine times in ten, but another choice of orbitals often changes a share by 10 to 60% of itself, and typically moves a centre by 0.1 eV, or by 0.3 for an early metal's d and 0.7 for a metal's p."}, "notes": ["Our DFT code projects the states on free atoms' orbitals, made orthogonal by Löwdin's method, and our own script averages over energy, so counts and shares are approximate.", "A shell's centre is the mean energy of the middle 80% of its filled states, over all its element's atoms, and its marks are the means around their 10% and 90% points. Its count includes its share of the bonds, so a formally empty shell has one too.", "In our tests against measurement (in arXiv:1505.05245 and arXiv:2007.11150), r²SCAN put the d states of Zn and Cd 1.6 to 3.2 eV too high.", "Energies are from the valence-band top, and states are counted down to −17 eV. A shell may have gaps between its marks, so its centre is a mean and needn't be a level. Weight in a distant band can pull a mark far out, and the centre too.", "The shares of the highest filled and the lowest empty state are means over any states that are degenerate with them. Those within 0.3 eV can differ, since a flatter band nearby can outweigh that state.", "These states are calculated without spin–orbit coupling, which would split Se 4p.", "The remaining notes are on the crystal's structure and ground state.", "The gap in r²SCAN is typically 20 to 30% too narrow, by our tests."], "caution": "Some of these results are doubtful; see the notes after them.", "values": {"filled_shells": {"Cd 4d": {"electrons_per_atom": 10.0, "centre_eV": -7.9, "lower_mark_eV": -8.1, "upper_mark_eV": -7.7}, "Se 4p": {"electrons_per_atom": 4.8, "centre_eV": -2.29, "lower_mark_eV": -4.6, "upper_mark_eV": -0.6}}, "shares_within_0.3_eV_of_the_valence_band_top_percent": {"Se 4p": 92, "Cd 4d": 3, "the rest": 5}, "shares_within_0.3_eV_of_the_conduction_band_bottom_percent": {"Se 4p": 15, "the rest": 85}, "shares_of_the_highest_filled_state_percent": {"Se 4p": 94, "Cd 4d": 3, "the rest": 3}, "shares_of_the_lowest_empty_state_percent": {"Se 4p": 9, "the rest": 91}}, "structure": {"cell": {"a": 5.731, "c": 10.8}, "sites": [["Cd", "4a", 0, 0, 0], ["Be", "4b", 0, 0, 0.5], ["Se", "8d", 0.3088, 0.25, 0.125]], "relaxed_in": "r²SCAN", "starting_structure": "a calculated one from the Alexandria database"}, "ground_state": {"method": "r²SCAN", "program": "our DFT code", "energy_above_hull_meV_per_atom": 29, "magnetic_order": "none"}, "notes_on_the_results": {"notes": ["The rest of the states lies in shells that aren't named, such as most elements' outer s, or in no orbital, as between the atoms. At the conduction-band bottom it is so large that the named shells are a poor description. Most metals' empty p shells aren't projected on, so their neighbours' counts and shares take in part of that weight."]}, "run_times": {"this_property": ["Our DFT code, r²SCAN single point with density of states (8 atoms, 5×5×5 k-mesh, 11×11×11 k-mesh for the density of states): 14 s on 16 vCPUs (AMD EPYC)."]}}